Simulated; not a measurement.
{"formula": "Ba3InSi", "space_group": "C2/m", "property": "orbital make-up of the electronic states", "method": {"name": "r²SCAN, with Löwdin's projections of the states", "program": "our DFT code", "known_error": "In our tests on 61 crystals, our DFT code and VASP agreed within 0.05 eV on a centre and 1 point on a share nine times in ten, but another choice of orbitals often changes a share by 10 to 60% of itself, and typically moves a centre by 0.1 eV, or by 0.3 for an early metal's d and 0.7 for a metal's p."}, "notes": ["Our DFT code projects the states on free atoms' orbitals, made orthogonal by Löwdin's method, and our own script averages over energy, so counts and shares are approximate.", "A shell's centre is the mean energy of the middle 80% of its filled states, over all its element's atoms, and its marks are the means around their 10% and 90% points. Its count includes its share of the bonds, so a formally empty shell has one too.", "Energies are from the Fermi level, and states are counted down to −17 eV. A shell may have gaps between its marks, so its centre is a mean and needn't be a level. Weight in a distant band can pull a mark far out, and the centre too.", "Densities of states are of both spins, and are converged to about 5%, except beside narrow peaks and in dips. Those at the Fermi level are averaged over about 0.1 eV, so beside a steep edge they take in its tail.", "The rest of the states lies in shells that aren't named, such as most elements' outer s, or in no orbital, as between the atoms. Most metals' empty p shells aren't projected on, so their neighbours' counts and shares take in part of that weight.", "The empty d shell of Ba is projected on for the shares, and not for the counts.", "The d shell of Ba is wide enough to take in part of the neighbours' states, so its weight at the Fermi level can be too high.", "These states are calculated without spin–orbit coupling, which would split Ba 5p and In 5p."], "caution": "The crystal's structure or ground state is in some doubt; see the notes after the results.", "values": {"filled_shells": {"Ba 5p": {"electrons_per_atom": 6.0, "centre_eV": -14.26, "lower_mark_eV": -14.6, "upper_mark_eV": -14.0}, "In 5s": {"electrons_per_atom": 1.7, "centre_eV": -4.9, "lower_mark_eV": -5.5, "upper_mark_eV": -3.7}, "In 5p": {"electrons_per_atom": 3.0, "centre_eV": -0.8, "lower_mark_eV": -3.5, "upper_mark_eV": -0.2}, "Si 3p": {"electrons_per_atom": 3.6, "centre_eV": -2.16, "lower_mark_eV": -6.4, "upper_mark_eV": -0.6}}, "states_at_the_fermi_level_per_eV_per_atom": 0.53, "mean_states_per_eV_per_atom_in_ranges_from_the_fermi_level": {"−1.5 to 0 eV": 0.8, "−0.3 to 0 eV": 0.59, "0 to 0.3 eV": 0.6, "0 to 1.5 eV": 0.96}, "shares_at_the_fermi_level_percent": {"Ba 5d": 49, "In 5p": 30, "Si 3p": 8, "In 5s": 1, "the rest": 12}, "states_at_the_fermi_level_per_eV_per_atom_of_its_element": {"Ba 5d": 0.43, "In 5s": 0.028, "In 5p": 0.8, "Si 3p": 0.21}}, "structure": {"cell": {"a": 19.426, "b": 4.231, "c": 10.059, "beta": 95.29}, "sites": [["Ba", "4i", 0.0501, 0, 0.1822], ["Ba", "4i", 0.2448, 0, 0.802], ["Ba", "4i", 0.3931, 0, 0.4345], ["In", "4i", 0.3949, 0, 0.0778], ["Si", "4i", 0.2214, 0, 0.4519]], "relaxed_in": "r²SCAN", "starting_structure": "a calculated one from the Alexandria database"}, "ground_state": {"method": "r²SCAN", "program": "our DFT code", "energy_above_hull_meV_per_atom": 102, "magnetic_order": "ferromagnetic", "kind_of_order_is_decided_in_this_method": false}, "notes_on_the_results": {"notes": ["Within 1.5 eV of the Fermi level the density of states, per eV and atom and averaged over about 0.1 eV, is highest (1.25) at −0.45 eV. It stays above half of that from −1.23 to −0.18 eV. Within 1.5 eV of the Fermi level it is lowest (0.52) at −1.40 eV.", "The remaining notes are on the crystal's structure and ground state.", "DFT often gives a metal weak moments that the real one lacks, so this one's may not be real."]}, "run_times": {"this_property": ["Our DFT code, r²SCAN single point with density of states, 4 runs (10 atoms, 324 k-points, 1,792-point k-mesh for the density of states, spin-polarised): 3.6 to 6.6 min each on 16 vCPUs (AMD EPYC), summing to 20 min.", "Of these, the runs added for the analysis of the shells (methods run: r²SCAN) used 2.6 vCPU-hours.", "Of these, the runs added for the analysis of the Fermi level (methods run: r²SCAN) used 2.8 vCPU-hours.", "A calculation may also rest on runs that weren't added for it."]}}